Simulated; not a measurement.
{"formula": "Ba3TiAs4", "space_group": "Pnma", "property": "effective masses", "method": {"name": "r²SCAN+rVV10 without spin–orbit coupling or phonons, as the bare bands' conductivity masses, averaged over each edge's carriers at 300 K", "program": "The DFT code and BoltzTraP2 26.3.1", "known_error": "In our tests against HSE06 with spin–orbit coupling, r²SCAN's mean masses were 8% off for the electrons of 12 semiconductors and 13% off for the holes of nine, which were mostly too light."}, "notes": ["A carrier's mass is the harmonic mean over directions.", "The distance to the next band is the least at one k-point, among the states within 0.1 eV of the edge.", "A density-of-states mass gives the effective density of states at 300 K, and can lie under the conductivity mass where a band isn't parabolic."], "caution": "The crystal's structure or ground state is in some doubt; see the notes after the results.", "structure": {"cell": {"a": 8.833, "b": 11.028, "c": 10.052}, "sites": [["Ba", "4c", 0.1613, 0.25, 0.0906], ["Ba", "8d", 0.044, 0.5474, 0.3118], ["Ti", "4c", 0.2673, 0.25, 0.5386], ["As", "4c", 0.0298, 0.25, 0.4201], ["As", "4c", 0.2034, 0.25, 0.7682], ["As", "8d", 0.125, 0.5438, 0.9716]], "relaxed_in": "r²SCAN+rVV10", "starting_structure": "a calculated one from the Alexandria database"}, "values": {"electron_mass_mₑ": 1.0, "electron_masses_by_direction_mₑ": {"along b": 0.44, "along a": 1.8, "along c": 11}, "electron_density_of_states_mass_mₑ": 2.0, "effective_density_of_conduction_states_at_300_K_per_cm3": 7.2e+19, "conduction_bottom_at": "Γ", "distance_to_the_next_conduction_band_eV": 0.0, "hole_mass_mₑ": 1.0, "hole_masses_by_direction_mₑ": {"along a": 0.81, "along b": 0.86, "along c": 1.7}, "hole_density_of_states_mass_mₑ": 0.89, "effective_density_of_valence_states_at_300_K_per_cm3": 2.1e+19, "valence_top_at": "Γ", "distance_to_the_next_valence_band_eV": 0.09}, "ground_state": {"method": "r²SCAN+rVV10", "program": "dft", "energy_above_hull_meV_per_atom": 26, "magnetic_order": "none"}, "notes_on_the_results": {"notes": ["The remaining notes are on the crystal's structure and ground state.", "At its size, the gap in r²SCAN+rVV10 is typically 20 to 40% too narrow, by our tests, and can be under half the real one."]}, "run_times": {"this_property": ["r²SCAN+rVV10 single point with band energies, 7 runs (32 atoms, 36 k-points): from 12 s (bands at 1 k-point) to 3.2 min (bands at 320 k-points) on 16 vCPUs (Intel Xeon), summing to 12 min.", "BoltzTraP2, band interpolation and Boltzmann transport (32 atoms, 12 bands, 477 irreducible k-points): 5 s on 4 vCPUs (Intel Xeon).", "Together these used 3.1 vCPU-hours."]}}